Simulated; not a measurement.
{"formula": "BaPd2", "space_group": "Fd-3m", "property": "electric field gradients and quadrupole couplings", "method": {"name": "r²SCAN", "program": "dft", "known_error": "In our tests on 74 crystals, 83 quadrupole couplings of various elements lay typically 10% from the measured ones, and within 25% four times in five, though small ones can be far off."}, "notes": ["The gradients are for atoms at rest. Vzz is the tensor's principal value of largest size."], "values": {"sites": {"Ba": {"Vzz_1e21_V_per_m2": 0.0}, "Pd": {"Vzz_1e21_V_per_m2": null}}}, "structure": {"origin_choice": 2, "cell": {"a": 8.013}, "sites": [["Ba", "8a", 0.125, 0.125, 0.125], ["Pd", "16d", 0.5, 0.5, 0.5]], "relaxed_in": "r²SCAN", "starting_structure": "a calculated one from the Materials Project"}, "ground_state": {"method": "r²SCAN", "program": "dft", "energy_above_hull_meV_per_atom": 0, "magnetic_order": "none"}, "notes_on_the_results": {"notes": ["In 10²¹ V/m², Vzz comes out as −14.8 (asymmetry 0.00) at Pd. That isn't given as a value, since it's what is left of large parts that cancel, on which our codes have disagreed."]}, "run_times": {"this_property": ["r²SCAN single point with electric field gradients, 2 runs (6 atoms): 4 s (11×11×11 k-mesh) and 7 s (15×15×15 k-mesh) on 4 vCPUs (AMD EPYC)."]}}